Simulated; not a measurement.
{"material": "Fm-3m TiN(100) on Fd-3m YRh₂(110)", "family": "joints between two conductors", "design": {"substrate": "YRh2", "film": "TiN", "fit": 1}, "method": "One abrupt interface between two stoichiometric slabs in vacuum, at 0 K, with the film strained to the substrate. Indices are on the axes of each space group's standard setting. Each crystal was relaxed beforehand in r²SCAN+rVV10 in VASP. The learned potential PET-MAD ranked its faces and endings, and with D3 chose the arrangement, and but for magnetic metals and some other magnets set the film's thinning and inner displacements and each slab's far face, which DFT holds as they are. r²SCAN+rVV10 in our DFT code (PAW, 480 eV, dipole correction) relaxed up to 6 Å on each side of the interface, and the same atoms of each slab alone, for up to three pairs of endings. The values are those of the pair with the highest work of separation less the cost of its two cuts, which is the potential's less what the bare slabs gain in DFT.", "check_against_measurements": {"summary": "The works were compared with published values for 30 pairs. The 6 pairs of solid elements, whose values rest on estimated surface energies, were 0.27 J/m² off (root mean square), but the 24 of a metal on a carbide, nitride or boride, mostly measured as liquid drops and then raised by 28% (the median by which the solid metals' calculated surface energies exceed their liquids' measured surface tensions), were 1.3 J/m² too high on average, and their differences hardly beat predicting none (1.15 against 1.26 J/m²). The work functions of 41 faces, nearly all of elements, were 0.31 eV off, and 0.11 eV too low on average. Works between other compounds, and the distance, are unchecked. About a fifth of the library was added after this comparison: most of its magnets, ordered alloys and semimetals, every crystal of over 24 atoms, and those with Pr, Nd or a noble gas.", "properties": {"work of separation": {"bar": "missed, with an error in a change of 1.18 J/m², against a bar of 0.45 and 1.44 for predicting no change", "least_change_taken_as_resolved": "1.45 J/m²"}, "contact potential": {"bar": "missed, with an error in a change of 0.41 eV, against a bar of 0.30 and 0.82 for predicting no change", "least_change_taken_as_resolved": "0.45 eV"}}}, "warnings": ["Nothing tests how far the two crystals would react in time, or whether this interface could be grown. Other faces, endings or oxygen contents can give very different values."], "substrate": {"formula": "YRh2", "space_group": "Fd-3m", "lattice_lengths_A": [7.482, 7.482, 7.482], "face": "(110)", "cells_in_the_ending": 1, "outer_planes_before_relaxing": "Rh₂, Y₂Rh₂ at 1.3 Å, Rh₂ at 2.6 Å", "on_the_relaxed_bare_face": "each element's outermost atom lies at a depth of 0.0 Å for Rh and 1.0 Å for Y", "bare_work_function_eV": 4.21}, "film": {"formula": "TiN", "space_group": "Fm-3m", "lattice_lengths_A": [4.233, 4.233, 4.233], "face": "(100)", "cells_in_the_ending": 1, "outer_planes_before_relaxing": "TiN, TiN at 2.1 Å", "on_the_relaxed_bare_face": "each element's outermost atom lies at a depth of 0.0 Å for N and 0.2 Å for Ti", "note": "The lattice lengths are the unstrained crystal's, and the bare levels the strained film's.", "bare_work_function_eV": 2.86}, "fit": "9 cells of TiN(100) on 2 of YRh₂(110), with [02-1] along [1-1-2], in 79.2 Å² and 168 atoms; the film is strained by +2.1% and −3.8% in the plane and +0.4% along its normal", "values": {"work_of_separation_J_per_m2": 2.41, "shortest_distance_across_A": 2.07, "contact_potential_eV": -1.35}, "standard_errors": {}, "definitions": {"work_of_separation_J_per_m2": "The energy to part the interface into two relaxed slabs, with the film still strained.", "shortest_distance_across_A": "The shortest distance between an atom of the substrate and one of the film.", "contact_potential_eV": "The film's work function less the substrate's, on the bare faces that join."}, "search": ["the learned potential PET-MAD, with D3's dispersion, relaxed 30 placings of 3 pairs of endings, and has a work of separation of 2.46 J/m² for this one", "YRh₂ ends, before relaxing and in one cell of its face, in Rh₂, Y₂Rh₂ at 1.3 Å, Rh₂ at 2.6 Å", "TiN ends, before relaxing and in one cell of its face, in TiN, TiN at 2.1 Å"], "other_endings": ["in the same DFT with YRh₂ ending in Rh, Y₂Rh₂ at 1.3 Å, Rh₂ at 2.6 Å (the cut goes through a plane of Rh₂, and leaves it partly filled, with Rh), which ranks 0.30 J/m² behind: contact potential −1.16 eV and work of separation 2.09 J/m², with a bare work function of 4.02 eV for YRh₂ and N–Rh nearest across (its joined cell's furthest atom, of Rh, moved 0.74 Å)", "in the same DFT with YRh₂ ending in Y₂Rh₂, Rh₂ at 1.3 Å, Y₂Rh₂ at 2.6 Å, which ranks 0.36 J/m² behind: contact potential −0.77 eV and work of separation 2.06 J/m², with a bare work function of 3.63 eV for YRh₂ and N–Rh nearest across (its joined cell's furthest atom, of Rh, moved 0.30 Å)"], "bonding": "shortest distance across 2.07 Å (N–Rh, the film's atom first); contacts within 1.17 times their covalent radii and 0.7 Å of both atoms' shortest: N–Rh 5.1 per nm² at 2.07–2.09 Å, Ti–Rh 5.1 per nm² at 2.45–2.52 Å, N–Y 2.5 per nm² at 2.64 Å, Ti–Y 5.1 per nm² at 3.50–3.51 Å", "structure": {"cell_A": [[5.29, 7.482, 0.0], [-5.29, 7.482, 0.0], [0.0, 0.0, 38.4]], "symbols": "Y Y Rh Rh Rh Rh Y Y Rh Rh Rh Rh Y Y Rh Rh Rh Rh Y Y Rh Rh Rh Rh Y Y Rh Rh Rh Rh Y Y Rh Rh Rh Rh Y Y Rh Rh Rh Rh Y Y Rh Rh Rh Rh Y Y Rh Rh Rh Rh Y Y Rh Rh Rh Rh Ti N Ti N Ti N Ti N Ti N Ti N Ti N Ti N Ti N Ti N Ti N Ti N Ti N Ti N Ti N Ti N Ti N Ti N Ti N Ti N Ti N Ti N Ti N Ti N Ti N Ti N Ti N Ti N Ti N Ti N Ti N Ti N Ti N Ti N Ti N Ti N Ti N Ti N Ti N Ti N Ti N Ti N Ti N Ti N Ti N Ti N Ti N Ti N Ti N Ti N Ti N Ti N Ti N Ti N", "substrate_atoms": 60, "positions_from_the_learned_potential_A": [[0.01, 2.0, 7.07], [-2.64, 7.34, 7.07], [-1.32, 12.15, 7.14], [1.33, 4.68, 7.14], [-2.64, 10.23, 8.18], [0.0, 6.6, 8.18], [2.65, 5.59, 9.66], [0.0, 3.76, 9.66], [-3.96, 8.41, 9.56], [-1.32, 8.42, 9.55], [0.0, 6.55, 10.85], [-2.64, 10.28, 10.85], [-0.0, 1.87, 12.22], [-2.65, 7.48, 12.22], [-1.32, 12.16, 12.22], [1.32, 4.68, 12.22], [-2.65, 10.29, 13.54], [-0.0, 6.55, 13.54], [2.61, 5.65, 14.8], [-0.03, 3.68, 14.93], [-3.98, 8.42, 14.83], [-1.34, 8.42, 14.84], [-0.1, 6.62, 16.24], [-2.69, 10.07, 16.28], [0.14, 2.13, 17.94], [-2.78, 7.21, 17.95], [-1.32, 12.16, 17.03], [1.32, 4.68, 17.24], [-2.51, 10.73, 18.79], [0.42, 6.51, 18.76], [0.01, 9.49, 7.07], [2.65, 7.34, 7.07], [-1.32, 4.67, 7.14], [1.33, 12.16, 7.14], [2.65, 10.23, 8.18], [0.0, 14.08, 8.18], [-2.64, 5.59, 9.66], [0.0, 11.24, 9.66], [1.33, 8.41, 9.56], [3.97, 8.42, 9.55], [0.0, 14.03, 10.85], [2.65, 10.28, 10.85], [-0.0, 9.35, 12.22], [2.65, 7.48, 12.22], [-1.32, 4.68, 12.22], [1.32, 12.16, 12.22], [2.65, 10.29, 13.54], [-0.0, 14.03, 13.54], [-2.63, 5.68, 14.93], [0.03, 11.18, 14.79], [1.32, 8.42, 14.91], [3.97, 8.41, 14.84], [0.04, 14.25, 16.29], [2.73, 10.21, 16.24], [-0.14, 9.3, 17.56], [2.78, 7.53, 17.58], [-1.32, 4.67, 17.56], [1.33, 12.16, 17.22], [2.21, 10.32, 18.76], [-0.14, 13.57, 18.79], [1.02, 6.33, 31.14], [-1.03, 6.75, 31.33], [-1.03, 6.75, 29.14], [1.02, 6.33, 29.16], [1.02, 6.33, 27.05], [-1.03, 6.75, 27.02], [-1.03, 6.75, 24.91], [1.03, 6.33, 24.92], [1.02, 6.32, 22.81], [-1.03, 6.75, 22.82], [-1.05, 6.75, 20.79], [1.03, 6.32, 20.74], [3.38, 7.99, 31.14], [1.32, 8.41, 31.33], [1.32, 8.41, 29.14], [3.38, 7.99, 29.16], [3.37, 7.99, 27.05], [1.32, 8.41, 27.02], [1.32, 8.41, 24.92], [3.37, 7.99, 24.94], [3.37, 7.98, 22.82], [1.32, 8.41, 22.78], [1.32, 8.41, 20.67], [3.36, 7.98, 20.71], [0.44, 2.17, 31.14], [-1.62, 2.59, 31.33], [-1.62, 2.59, 29.14], [0.44, 2.17, 29.16], [0.44, 2.18, 27.05], [-1.62, 2.59, 27.02], [-1.62, 2.59, 24.91], [0.44, 2.17, 24.92], [0.43, 2.17, 22.79], [-1.63, 2.58, 22.82], [-1.6, 2.58, 20.79], [0.39, 2.17, 20.56], [-2.5, 11.32, 31.14], [0.73, 4.25, 31.33], [0.73, 4.25, 29.14], [-2.5, 11.32, 29.16], [-2.5, 11.32, 27.05], [0.73, 4.25, 27.02], [0.72, 4.25, 24.91], [-2.5, 11.32, 24.92], [-2.51, 11.31, 22.8], [0.73, 4.25, 22.77], [0.68, 4.26, 20.65], [-2.51, 11.33, 20.76], [-0.15, 12.98, 31.14], [3.08, 5.92, 31.33], [3.08, 5.91, 29.14], [-0.15, 12.98, 29.16], [-0.15, 12.98, 27.05], [3.08, 5.92, 27.02], [3.08, 5.92, 24.92], [-0.15, 12.98, 24.92], [-0.15, 12.98, 22.8], [3.08, 5.91, 22.77], [3.07, 5.92, 20.69], [-0.14, 12.97, 20.76], [-3.09, 7.16, 31.14], [-5.15, 7.58, 31.33], [-5.15, 7.58, 29.14], [-3.09, 7.16, 29.16], [-3.09, 7.16, 27.05], [-5.15, 7.58, 27.02], [-5.15, 7.58, 24.9], [-3.09, 7.16, 24.92], [-3.09, 7.16, 22.79], [-5.15, 7.57, 22.79], [-5.18, 7.63, 20.73], [-3.05, 7.16, 20.56], [-0.74, 8.82, 31.14], [-2.8, 9.24, 31.33], [-2.8, 9.24, 29.14], [-0.74, 8.82, 29.16], [-0.74, 8.83, 27.05], [-2.8, 9.24, 27.02], [-2.8, 9.24, 24.9], [-0.74, 8.82, 24.94], [-0.74, 8.83, 22.82], [-2.8, 9.24, 22.79], [-2.77, 9.19, 20.73], [-0.73, 8.83, 20.71], [1.61, 10.49, 31.14], [-0.44, 10.9, 31.33], [-0.45, 10.9, 29.14], [1.61, 10.49, 29.16], [1.61, 10.49, 27.05], [-0.44, 10.9, 27.02], [-0.45, 10.9, 24.92], [1.61, 10.49, 24.92], [1.61, 10.49, 22.81], [-0.45, 10.91, 22.77], [-0.44, 10.89, 20.68], [1.6, 10.49, 20.74], [-1.33, 4.67, 31.14], [-3.38, 5.08, 31.33], [-3.39, 5.08, 29.14], [-1.33, 4.67, 29.16], [-1.33, 4.67, 27.05], [-3.38, 5.08, 27.02], [-3.38, 5.09, 24.91], [-1.33, 4.67, 24.95], [-1.33, 4.66, 22.85], [-3.39, 5.09, 22.77], [-3.34, 5.08, 20.65], [-1.33, 4.67, 20.76]], "relaxed_positions_A": [[0.01, 2.0, 7.07], [-2.64, 7.34, 7.07], [-1.32, 12.15, 7.14], [1.33, 4.68, 7.14], [-2.64, 10.23, 8.18], [0.0, 6.6, 8.18], [2.65, 5.59, 9.66], [0.0, 3.76, 9.66], [-3.96, 8.41, 9.56], [-1.32, 8.42, 9.55], [0.0, 6.55, 10.85], [-2.64, 10.28, 10.85], [0.0, 1.87, 12.22], [-2.65, 7.48, 12.22], [-1.32, 12.16, 12.22], [1.32, 4.68, 12.22], [-2.65, 10.29, 13.54], [0.0, 6.55, 13.54], [2.63, 5.67, 14.81], [-0.01, 3.68, 14.93], [-3.97, 8.42, 14.84], [-1.33, 8.4, 14.84], [-0.07, 6.62, 16.23], [-2.66, 10.07, 16.26], [0.11, 2.13, 17.94], [-2.76, 7.22, 17.94], [-1.32, 12.16, 17.06], [1.32, 4.64, 17.21], [-2.5, 10.65, 18.77], [0.45, 6.48, 18.77], [0.01, 9.49, 7.07], [2.65, 7.34, 7.07], [-1.32, 4.67, 7.14], [1.33, 12.16, 7.14], [2.65, 10.23, 8.18], [0.0, 14.08, 8.18], [-2.64, 5.59, 9.66], [0.0, 11.24, 9.66], [1.33, 8.41, 9.56], [3.97, 8.42, 9.55], [0.0, 14.03, 10.85], [2.65, 10.28, 10.85], [0.0, 9.35, 12.22], [2.65, 7.48, 12.22], [-1.32, 4.68, 12.22], [1.32, 12.16, 12.22], [2.65, 10.29, 13.54], [0.0, 14.03, 13.54], [-2.63, 5.67, 14.93], [0.01, 11.17, 14.81], [1.32, 8.42, 14.89], [3.97, 8.43, 14.84], [0.01, 14.24, 16.26], [2.72, 10.21, 16.23], [-0.12, 9.28, 17.61], [2.77, 7.55, 17.62], [-1.32, 4.67, 17.6], [1.32, 12.19, 17.21], [2.19, 10.35, 18.77], [-0.15, 13.66, 18.77], [1.02, 6.33, 31.17], [-1.03, 6.75, 31.36], [-1.04, 6.75, 29.16], [1.02, 6.33, 29.18], [1.02, 6.33, 27.08], [-1.03, 6.75, 27.05], [-1.03, 6.76, 24.93], [1.03, 6.33, 24.95], [1.03, 6.33, 22.84], [-1.03, 6.75, 22.81], [-1.04, 6.75, 20.77], [1.04, 6.32, 20.75], [3.38, 7.99, 31.17], [1.32, 8.41, 31.36], [1.32, 8.41, 29.16], [3.38, 7.99, 29.18], [3.37, 8.0, 27.08], [1.32, 8.41, 27.05], [1.32, 8.41, 24.94], [3.38, 7.99, 24.97], [3.37, 7.98, 22.84], [1.32, 8.41, 22.8], [1.32, 8.41, 20.69], [3.35, 7.99, 20.75], [0.44, 2.17, 31.17], [-1.62, 2.59, 31.36], [-1.62, 2.59, 29.16], [0.44, 2.17, 29.18], [0.44, 2.18, 27.08], [-1.62, 2.59, 27.05], [-1.63, 2.58, 24.93], [0.44, 2.17, 24.95], [0.44, 2.19, 22.84], [-1.62, 2.59, 22.81], [-1.62, 2.58, 20.77], [0.39, 2.17, 20.56], [-2.5, 11.32, 31.17], [0.73, 4.25, 31.36], [0.73, 4.25, 29.16], [-2.5, 11.32, 29.18], [-2.5, 11.32, 27.08], [0.73, 4.25, 27.05], [0.73, 4.25, 24.92], [-2.5, 11.32, 24.95], [-2.5, 11.32, 22.82], [0.73, 4.25, 22.77], [0.69, 4.27, 20.71], [-2.51, 11.35, 20.74], [-0.15, 12.98, 31.17], [3.08, 5.92, 31.36], [3.08, 5.91, 29.16], [-0.15, 12.98, 29.18], [-0.15, 12.98, 27.08], [3.08, 5.92, 27.05], [3.08, 5.92, 24.93], [-0.15, 12.98, 24.95], [-0.15, 12.98, 22.82], [3.08, 5.92, 22.78], [3.09, 5.92, 20.71], [-0.15, 12.96, 20.74], [-3.09, 7.16, 31.17], [-5.15, 7.58, 31.36], [-5.15, 7.58, 29.16], [-3.09, 7.16, 29.18], [-3.09, 7.16, 27.08], [-5.15, 7.58, 27.05], [-5.15, 7.58, 24.92], [-3.09, 7.17, 24.95], [-3.1, 7.15, 22.84], [-5.15, 7.58, 22.8], [-5.17, 7.63, 20.73], [-3.04, 7.17, 20.57], [-0.74, 8.82, 31.17], [-2.8, 9.24, 31.36], [-2.8, 9.24, 29.16], [-0.74, 8.82, 29.18], [-0.74, 8.83, 27.08], [-2.8, 9.24, 27.05], [-2.8, 9.24, 24.92], [-0.74, 8.83, 24.97], [-0.74, 8.84, 22.84], [-2.8, 9.24, 22.8], [-2.78, 9.2, 20.73], [-0.72, 8.83, 20.75], [1.61, 10.49, 31.17], [-0.44, 10.9, 31.36], [-0.45, 10.9, 29.16], [1.61, 10.49, 29.18], [1.61, 10.49, 27.08], [-0.44, 10.9, 27.05], [-0.45, 10.9, 24.93], [1.61, 10.49, 24.95], [1.61, 10.5, 22.84], [-0.45, 10.91, 22.78], [-0.45, 10.9, 20.71], [1.59, 10.5, 20.75], [-1.33, 4.67, 31.17], [-3.38, 5.08, 31.36], [-3.39, 5.08, 29.16], [-1.33, 4.67, 29.18], [-1.33, 4.67, 27.08], [-3.38, 5.08, 27.05], [-3.38, 5.09, 24.92], [-1.33, 4.67, 24.97], [-1.33, 4.67, 22.87], [-3.38, 5.09, 22.77], [-3.34, 5.07, 20.71], [-1.33, 4.67, 20.79]], "largest_force_eV_per_A": 0.07}, "run_times": ["structure search with the learned potential PET-MAD and D3 (168 atoms): 203 s on 16 vCPUs (Intel Xeon).", "r²SCAN+rVV10 relaxation of a slab in our DFT code, 7 runs (60 to 168 atoms): 50 to 437 s each on 16 vCPUs (AMD EPYC).", "r²SCAN+rVV10 single point of a slab in our DFT code, 7 runs (60 to 168 atoms): 58 to 394 s each on 16 vCPUs (AMD EPYC)."]}